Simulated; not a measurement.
{"material": "amorphous SiO₂/largely crystalline HfO₂ with an oxide layer of Ti", "family": "dipole layers between amorphous silica and largely crystalline hafnia", "design": {"dopant": "Ti", "codopant": null, "share": 50}, "added_cations_1e14_per_cm2": {"Ti": 7.26}, "method": "Learned potentials made this structure. NEP89 quenched the two films, and PET-MAD relaxed them, and then, with every mass set to 25 u, melted the middle of the stack at 5000 K, held it at 3200 K for 4.5 ps, cooled it to 1400 K in 9 ps and then to 100 K, and relaxed it. r²SCAN at 500 eV (PAW, Γ point, dipole correction) then relaxed it for up to 12 steps, towards 0.12 eV/Å. Atoms tagged 0 stayed where the potentials put them, and those tagged 2 moved as one body. The undoped stacks' and crystalline oxides' values were calculated beforehand in the DFT code, with the same PAW files. A threshold shift is the vacuum step of a blank, which is the same stack with a layer of HfO₂, less this stack's.", "check_against_measurements": "This method missed its check: for six elements, differences between mean shifts were 0.32 V off, where 0.25 was allowed and predicting no change gives 0.44. That supports a large change's direction, and not its size. The other quantities are unchecked. Measured with Ti alone, in other stacks: about +0.25 V for 1 nm of its oxide (Maeng et al., Applied Physics Letters 96, 082905, 2010).", "limits": "There is no silicon channel, gate metal or fixed charge, and the layer was put at the interface by hand. The potentials have no explicit long-range electrostatics. PET-MAD's energies favour large dipoles more than r²SCAN's do, so it probably exaggerates differences between layers. The slab's free faces can set its gap. The melt's height is fixed by an assumed volume for each oxide, which the added thickness mostly repeats.", "note": "This is one small glass. Its step scatters from glass to glass by 0.6 to 1.2 V, depending on the layer, so only the mean of many is a prediction. A state's shares are as the DFT code divides it among the atoms, and another division would give other shares.", "zero_of_the_shifts": "The blank only adds HfO₂ to HfO₂, which should shift nothing, yet its vacuum step lies 0.26 ± 0.05 V from that of the stack with no layer, for an unknown cause. So the zero of these shifts is unsure by about that much, and those from the blank were mostly more negative than the measured ones. This layer's mean shift is negative from the blank and positive from the stack with no layer, so the calculation doesn't show which way it moves a threshold.", "threshold_shift_of_all_cells_V": {"mean": -0.029, "standard_error": 0.062, "cells": 127, "mean_from_the_stack_with_no_layer": 0.234}, "r2SCAN": {"vacuum_step_hafnia_less_silica_eV": -1.809, "slab_gap_eV": 3.104, "highest_filled_state_shares": {"O": 0.94, "Si": 0.0, "Hf": 0.05, "Ti": 0.0}, "lowest_empty_state_shares": {"O": 0.22, "Si": 0.0, "Hf": 0.02, "Ti": 0.75}, "threshold_shift_V": 0.811, "largest_force_left_eV_per_angstrom": 0.092, "dopants": {"Ti": {"effective_coordination_number": 4.69, "oxygen_bond_angstrom": 1.898, "share_of_its_oxygens_on_Si": 0.14, "share_of_its_oxygens_on_Hf": 0.68}}, "Si_O_Si_bridges": 45, "oxygens_on_one_Si": 6, "O_O_bonds": 0}, "structure_from_the_learned_potentials": {"cell_angstrom": [10.5, 10.5, 29.0], "elements": "O O Si Si Si Si O Si O O O Si O O O O O O O O Si Si Si Si O O O O O O O Si O O O O O O Si O Si O O O Si Si Si Si O O Si Si Si O O O Si O O O O O O Si Si Si O O O O O O Hf O O O Hf O Hf O O Hf Hf O Hf O O O O Hf O Hf Hf O O O O O O O O O O O O O O O O Hf O O Hf Hf O Hf O O O O Hf Hf Hf O Hf Hf Hf Hf O O O O O O Hf O O O O Hf Hf O O Hf O Ti O Ti O O Ti O O Ti Ti O O O Ti Ti O O Ti O O O O O", "tags": "010000111110011101010010010000100010011011011011111011111011000100110000112111222221222122211122112221212111111212222112121212211211222112112121111111111111111111111111", "positions_angstrom": [[1.488, 1.186, 6.981], [3.656, 1.31, 10.146], [5.208, 3.607, 6.325], [2.001, 6.512, 8.546], [0.108, 1.765, 7.676], [2.524, 10.424, 6.755], [9.966, 5.766, 11.363], [6.716, 0.497, 12.284], [2.835, 3.612, 10.978], [3.339, 1.937, 12.842], [6.678, 2.085, 12.017], [10.142, 4.735, 7.975], [2.964, 9.984, 8.274], [9.097, 8.218, 10.574], [4.762, 9.427, 10.112], [5.21, 10.416, 12.497], [0.076, 7.246, 5.182], [5.752, 7.891, 12.376], [6.92, 10.474, 6.194], [4.713, 6.945, 14.664], [5.449, 0.636, 6.528], [6.545, 5.991, 6.467], [2.36, 7.371, 11.545], [3.738, 6.014, 6.19], [5.057, 3.62, 7.942], [6.476, 3.673, 9.951], [7.717, 6.801, 5.711], [5.443, 2.107, 5.848], [2.614, 6.814, 5.357], [1.752, 9.341, 5.823], [2.288, 7.213, 9.938], [5.653, 4.68, 9.005], [9.348, 0.839, 7.166], [1.266, 7.563, 7.55], [3.265, 8.61, 12.032], [9.539, 5.99, 7.155], [3.376, 6.123, 7.775], [0.721, 3.486, 14.025], [9.198, 4.414, 10.899], [9.103, 8.836, 6.296], [4.783, 9.06, 11.711], [0.503, 1.975, 9.186], [10.342, 3.314, 7.195], [9.569, 0.287, 10.335], [6.52, 3.613, 11.569], [9.23, 7.217, 6.111], [2.801, 2.016, 11.336], [6.07, 7.374, 13.917], [4.557, 5.378, 9.981], [9.15, 4.48, 9.267], [10.462, 1.602, 10.64], [4.172, 0.146, 9.153], [3.874, 4.807, 11.347], [9.75, 2.914, 11.262], [0.887, 7.763, 12.035], [9.138, 7.624, 13.184], [9.845, 7.347, 11.764], [7.96, 9.428, 8.391], [1.317, 1.338, 11.471], [7.259, 10.147, 10.99], [6.523, 4.466, 5.899], [3.907, 4.44, 5.762], [3.986, 0.092, 6.008], [8.453, 9.622, 10.018], [1.427, 7.761, 5.933], [8.323, 10.082, 6.964], [7.124, 6.14, 14.069], [3.041, 5.983, 12.088], [5.176, 6.732, 6.0], [1.083, 5.178, 8.586], [6.45, 5.825, 8.117], [5.37, 0.556, 8.147], [7.524, 1.786, 19.73], [4.215, 5.701, 17.994], [7.508, 4.22, 21.996], [7.453, 5.625, 18.361], [2.38, 2.413, 14.472], [9.359, 5.575, 20.109], [7.509, 8.001, 23.375], [0.513, 6.755, 21.794], [4.008, 4.226, 22.006], [5.759, 5.337, 22.279], [4.007, 8.004, 23.381], [0.282, 0.648, 17.998], [5.759, 0.093, 22.288], [0.509, 4.225, 22.005], [9.258, 1.456, 23.768], [5.827, 2.947, 19.956], [2.258, 1.46, 23.775], [4.008, 2.756, 23.399], [5.759, 1.458, 23.765], [0.584, 6.929, 19.71], [7.488, 7.088, 19.716], [8.52, 4.891, 16.103], [2.259, 9.153, 23.812], [2.258, 3.905, 23.818], [2.271, 6.885, 16.178], [3.154, 4.065, 15.209], [9.255, 3.901, 23.817], [0.511, 9.479, 21.996], [4.001, 1.507, 21.812], [4.576, 2.748, 17.836], [2.257, 6.71, 23.759], [3.96, 0.397, 18.247], [7.507, 1.503, 21.81], [7.434, 0.407, 18.381], [0.208, 5.873, 17.924], [5.651, 5.621, 20.152], [9.347, 2.908, 19.562], [5.739, 4.396, 18.434], [7.342, 8.504, 18.195], [3.996, 6.755, 21.795], [9.109, 9.637, 18.35], [0.51, 8.003, 23.38], [5.761, 9.148, 23.807], [2.259, 0.098, 22.293], [7.509, 9.475, 21.989], [4.05, 8.452, 18.247], [9.284, 0.337, 20.131], [4.007, 9.48, 21.996], [2.369, 9.527, 18.55], [0.508, 2.756, 23.4], [3.997, 1.862, 19.67], [9.26, 6.706, 23.747], [0.57, 1.766, 19.724], [9.258, 5.336, 22.279], [2.258, 5.343, 22.284], [3.951, 6.901, 19.679], [5.705, 0.334, 20.135], [5.762, 3.902, 23.818], [7.486, 3.128, 17.828], [2.164, 0.311, 20.117], [5.757, 6.708, 23.746], [0.51, 1.508, 21.813], [7.508, 2.754, 23.396], [2.235, 5.712, 20.147], [6.376, 1.746, 15.622], [9.257, 9.146, 23.805], [2.24, 8.18, 19.986], [9.17, 4.517, 18.271], [9.26, 0.092, 22.288], [3.465, 1.134, 15.606], [7.507, 6.749, 21.792], [3.901, 5.693, 15.934], [8.812, 10.464, 16.271], [4.814, 1.251, 16.649], [5.725, 10.05, 16.624], [0.522, 7.032, 16.505], [0.876, 1.086, 15.209], [9.337, 7.878, 16.202], [7.188, 10.282, 15.371], [7.855, 4.485, 11.836], [5.804, 4.528, 16.253], [10.136, 4.065, 15.285], [7.232, 3.417, 15.982], [0.696, 8.481, 17.938], [7.549, 0.269, 13.644], [0.026, 3.282, 16.964], [10.087, 1.404, 16.261], [8.686, 6.886, 14.784], [10.422, 5.976, 14.984], [5.728, 8.153, 19.986], [5.763, 9.523, 18.641], [6.957, 8.478, 14.802], [8.892, 2.58, 15.191], [9.31, 8.12, 19.73], [5.162, 4.257, 12.211], [2.225, 2.798, 19.577]]}, "structure_after_r2SCAN": {"cell_angstrom": [10.5, 10.5, 29.0], "elements": "O O Si Si Si Si O Si O O O Si O O O O O O O O Si Si Si Si O O O O O O O Si O O O O O O Si O Si O O O Si Si Si Si O O Si Si Si O O O Si O O O O O O Si Si Si O O O O O O Hf O O O Hf O Hf O O Hf Hf O Hf O O O O Hf O Hf Hf O O O O O O O O O O O O O O O O Hf O O Hf Hf O Hf O O O O Hf Hf Hf O Hf Hf Hf Hf O O O O O O Hf O O O O Hf Hf O O Hf O Ti O Ti O O Ti O O Ti Ti O O O Ti Ti O O Ti O O O O O", "tags": "010000111110011101010010010000100010011011011011111011111011000100110000112111222221222122211122112221212111111212222112121212211211222112112121111111111111111111111111", "positions_angstrom": [[1.488, 1.186, 6.981], [3.681, 1.335, 10.117], [5.208, 3.607, 6.325], [2.001, 6.512, 8.546], [0.108, 1.765, 7.676], [2.524, 10.424, 6.755], [9.958, 5.706, 11.333], [6.695, 0.441, 12.229], [2.817, 3.63, 10.926], [3.374, 1.956, 12.781], [6.637, 2.031, 11.981], [10.142, 4.735, 7.975], [2.964, 9.984, 8.274], [9.095, 8.159, 10.52], [4.732, 9.412, 10.095], [5.199, 10.348, 12.481], [0.076, 7.246, 5.182], [5.659, 7.797, 12.28], [6.92, 10.474, 6.194], [4.573, 6.829, 14.55], [5.449, 0.636, 6.528], [6.545, 5.991, 6.467], [2.326, 7.352, 11.548], [3.738, 6.014, 6.19], [5.057, 3.62, 7.942], [6.474, 3.658, 9.937], [7.717, 6.801, 5.711], [5.443, 2.107, 5.848], [2.614, 6.814, 5.357], [1.752, 9.341, 5.823], [2.269, 7.208, 9.942], [5.653, 4.68, 9.005], [9.348, 0.839, 7.166], [1.266, 7.563, 7.55], [3.205, 8.614, 12.022], [9.539, 5.99, 7.155], [3.376, 6.123, 7.775], [0.562, 3.382, 13.837], [9.187, 4.355, 10.875], [9.103, 8.836, 6.296], [4.73, 9.018, 11.676], [0.502, 1.941, 9.189], [10.342, 3.314, 7.195], [9.604, 0.216, 10.355], [6.502, 3.568, 11.55], [9.23, 7.217, 6.111], [2.814, 2.038, 11.286], [5.931, 7.256, 13.816], [4.568, 5.392, 9.98], [9.135, 4.447, 9.248], [10.467, 1.551, 10.637], [4.172, 0.146, 9.153], [3.869, 4.805, 11.325], [9.73, 2.856, 11.237], [0.843, 7.707, 12.039], [9.026, 7.537, 13.098], [9.813, 7.284, 11.719], [7.96, 9.428, 8.391], [1.338, 1.34, 11.466], [7.253, 10.11, 10.94], [6.523, 4.466, 5.899], [3.907, 4.44, 5.762], [3.986, 0.092, 6.008], [8.467, 9.583, 9.998], [1.427, 7.761, 5.933], [8.323, 10.082, 6.964], [6.98, 6.021, 13.952], [3.027, 5.969, 12.079], [5.176, 6.732, 6.0], [1.083, 5.178, 8.586], [6.45, 5.825, 8.117], [5.37, 0.556, 8.147], [7.359, 1.604, 19.54], [4.043, 5.521, 17.827], [7.318, 4.03, 21.807], [7.274, 5.441, 18.19], [2.216, 2.3, 14.311], [9.18, 5.383, 19.923], [7.319, 7.811, 23.186], [0.323, 6.564, 21.605], [3.818, 4.036, 21.817], [5.569, 5.146, 22.091], [3.817, 7.814, 23.192], [0.133, 0.462, 17.807], [5.569, -0.098, 22.099], [0.319, 4.035, 21.817], [9.068, 1.265, 23.579], [5.663, 2.765, 19.785], [2.068, 1.27, 23.586], [3.818, 2.566, 23.21], [5.569, 1.267, 23.577], [0.411, 6.736, 19.532], [7.308, 6.908, 19.534], [8.345, 4.719, 15.951], [2.069, 8.962, 23.623], [2.068, 3.714, 23.63], [2.123, 6.751, 16.057], [2.944, 3.929, 15.118], [9.065, 3.71, 23.628], [0.321, 9.289, 21.807], [3.811, 1.316, 21.624], [4.417, 2.562, 17.664], [2.067, 6.519, 23.57], [3.74, 0.231, 18.055], [7.317, 1.312, 21.621], [7.258, 0.224, 18.201], [0.035, 5.689, 17.743], [5.465, 5.438, 19.974], [9.183, 2.715, 19.358], [5.566, 4.216, 18.269], [7.166, 8.321, 18.021], [3.806, 6.565, 21.606], [8.945, 9.437, 18.165], [0.32, 7.812, 23.191], [5.571, 8.958, 23.618], [2.069, -0.092, 22.104], [7.319, 9.285, 21.8], [3.882, 8.28, 18.068], [9.113, 0.147, 19.941], [3.817, 9.289, 21.807], [2.188, 9.342, 18.371], [0.318, 2.565, 23.211], [3.817, 1.676, 19.489], [9.07, 6.515, 23.558], [0.401, 1.573, 19.538], [9.068, 5.146, 22.09], [2.068, 5.152, 22.095], [3.775, 6.73, 19.496], [5.5, 0.148, 19.94], [5.572, 3.712, 23.629], [7.313, 2.952, 17.649], [1.976, 0.118, 19.94], [5.567, 6.518, 23.557], [0.32, 1.317, 21.624], [7.318, 2.563, 23.207], [2.052, 5.527, 19.959], [6.2, 1.578, 15.475], [9.067, 8.955, 23.616], [2.065, 7.996, 19.801], [8.997, 4.339, 18.089], [9.07, -0.098, 22.1], [3.261, 0.98, 15.426], [7.317, 6.558, 21.603], [3.743, 5.552, 15.79], [8.658, 10.3, 16.127], [4.611, 1.073, 16.476], [5.528, 9.885, 16.464], [0.368, 6.873, 16.35], [0.686, 0.958, 14.99], [9.17, 7.737, 16.094], [7.04, 10.15, 15.253], [7.855, 4.41, 11.834], [5.628, 4.362, 16.076], [9.954, 3.897, 15.097], [7.049, 3.251, 15.815], [0.508, 8.302, 17.784], [7.536, 0.17, 13.573], [-0.125, 3.11, 16.767], [9.933, 1.255, 16.084], [8.533, 6.762, 14.664], [10.246, 5.833, 14.855], [5.55, 7.973, 19.812], [5.589, 9.344, 18.457], [6.818, 8.354, 14.691], [8.724, 2.416, 15.016], [9.131, 7.926, 19.55], [5.146, 4.226, 12.186], [2.051, 2.608, 19.401]]}, "run_times": ["melt and quench of 2 cells with the learned potential PET-MAD, 64 runs (168 atoms): 2,288 to 5,323 s each on 4 vCPUs (AMD EPYC, Intel Xeon).", "r²SCAN relaxation, 128 runs (168 atoms): 71 to 881 s each on 16 vCPUs (AMD EPYC, Intel Xeon).", "HSE06 single point, 4 runs (168 atoms): 429 to 846 s each on 16 vCPUs (AMD EPYC, Intel Xeon)."]}